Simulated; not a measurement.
{"formula": "Ba2AgBi3", "space_group": "Pmm2", "property": "Bader charges", "method": {"name": "r²SCAN+rVV10, with Bader's analysis of the density", "program": "our DFT code", "known_error": "In our tests on over 100 crystals, our DFT code's and VASP's mean charges of an element differed by 0.01 e in the median, and by about 0.3 e at most, in perchlorates, where our DFT code's match a calculation with all the electrons."}, "notes": ["Sites are numbered by element in the order of the structure's list, and are given only where an element's atoms differ by 0.05 e or more.", "A Bader charge is not an oxidation state: in a salt it's usually smaller, and in an alloy it also counts how the atoms share the space.", "Our own script averages the atoms' charges, and gives any maximum of the density on a bond between two like atoms of a non-metal or metalloid to those atoms.", "Electrons between the atoms, as in an electride, count as an atom's unless the density has a maximum there.", "The values leave out spin–orbit coupling."], "values": {"mean_charges_e": {"Ba": 1.3, "Ag": -0.41, "Bi": -0.73}, "charges_of_unlike_sites_e": {"Bi1": -0.74, "Bi2": -0.63, "Bi3": -0.83}, "mean_basin_volumes_Å3": {"Ba": 30.9, "Ag": 30.3, "Bi": 42.5}}, "structure": {"cell": {"a": 4.838, "b": 5.027, "c": 9.024}, "sites": [["Ba", "1a", 0, 0, 0], ["Ba", "1b", 0, 0.5, 0.4907], ["Ag", "1c", 0.5, 0, 0.6733], ["Bi", "1c", 0.5, 0, 0.3621], ["Bi", "1d", 0.5, 0.5, 0.1563], ["Bi", "1d", 0.5, 0.5, 0.8053]], "relaxed_in": "r²SCAN+rVV10", "starting_structure": "a calculated one from the Alexandria database"}, "ground_state": {"method": "r²SCAN+rVV10", "program": "our DFT code", "energy_above_hull_meV_per_atom": 98, "magnetic_order": "none"}, "run_times": {"this_property": ["Our DFT code, r²SCAN+rVV10 single point with Bader charges (6 atoms, 392 k-points): 42 s on 4 vCPUs (AMD EPYC)."]}}